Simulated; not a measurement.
{"formula": "Sc2RhPtIn4", "space_group": "Amm2", "property": "orbital make-up of the electronic states", "method": {"name": "r²SCAN, with Löwdin's projections of the states", "program": "our DFT code", "known_error": "In our tests on 61 crystals, our DFT code and VASP agreed within 0.05 eV on a centre and 1 point on a share nine times in ten, but another choice of orbitals often changes a share by 10 to 60% of itself, and typically moves a centre by 0.1 eV, or by 0.3 for an early metal's d and 0.7 for a metal's p."}, "notes": ["Our DFT code projects the states on free atoms' orbitals, made orthogonal by Löwdin's method, and our own script averages over energy, so counts and shares are approximate.", "A shell's centre is the mean energy of the middle 80% of its filled states, over all its element's atoms, and its marks are the means around their 10% and 90% points. Its count includes its share of the bonds, so a formally empty shell has one too.", "Energies are from the Fermi level, and states are counted down to −12 eV, or −17 for Sc 3d, In 5s and In 5p. A shell may have gaps between its marks, so its centre is a mean and needn't be a level. Weight in a distant band can pull a mark far out, and the centre too.", "Densities of states are of both spins, and are converged to about 5%, except beside narrow peaks and in dips. Those at the Fermi level are averaged over about 0.1 eV, so beside a steep edge they take in its tail.", "The rest of the states lies in shells that aren't named, such as most elements' outer s, or in no orbital, as between the atoms. Most metals' empty p shells aren't projected on, so their neighbours' counts and shares take in part of that weight.", "The d shell of Sc is wide enough to take in part of the neighbours' states, so its weight in the filled states and at the Fermi level can be too high.", "These states are calculated without spin–orbit coupling, which would split In 5p and Pt 5d."], "caution": "The crystal's structure or ground state is in some doubt; see the notes after the results.", "structure": {"cell": {"a": 7.72, "b": 4.242, "c": 9.984}, "sites": [["Sc", "2a", 0, 0, 0], ["Sc", "2b", 0.5, 0, 0.141], ["Rh", "2a", 0, 0, 0.2845], ["Pt", "2b", 0.5, 0, 0.852], ["In", "4c", 0.199, 0, 0.7078], ["In", "4c", 0.2951, 0, 0.4299]], "relaxed_in": "r²SCAN", "starting_structure": "a calculated one from the Open Quantum Materials Database"}, "values": {"filled_shells": {"Sc 3d": {"electrons_per_atom": 1.7, "centre_eV": -1.92, "lower_mark_eV": -5.3, "upper_mark_eV": -0.2}, "Rh 4d": {"electrons_per_atom": 8.5, "centre_eV": -2.39, "lower_mark_eV": -3.8, "upper_mark_eV": -1.2}, "Pt 5d": {"electrons_per_atom": 9.0, "centre_eV": -3.66, "lower_mark_eV": -4.9, "upper_mark_eV": -2.2}, "In 5s": {"electrons_per_atom": 1.1, "centre_eV": -6.21, "lower_mark_eV": -8.7, "upper_mark_eV": -2.0}, "In 5p": {"electrons_per_atom": 2.3, "centre_eV": -3.18, "lower_mark_eV": -7.1, "upper_mark_eV": -0.5}}, "states_at_the_fermi_level_per_eV_per_atom": 0.52, "mean_states_per_eV_per_atom_in_ranges_from_the_fermi_level": {"−1.5 to 0 eV": 0.55, "−0.3 to 0 eV": 0.55, "0 to 0.3 eV": 0.48, "0 to 1.5 eV": 0.66}, "shares_at_the_fermi_level_percent": {"Sc 3d": 42, "In 5p": 34, "Rh 4d": 9, "Pt 5d": 4, "In 5s": 4, "the rest": 8}, "states_at_the_fermi_level_per_eV_per_atom_of_its_element": {"Sc 3d": 0.87, "Rh 4d": 0.36, "Pt 5d": 0.18, "In 5s": 0.037, "In 5p": 0.36}}, "ground_state": {"method": "r²SCAN", "program": "our DFT code", "energy_above_hull_meV_per_atom": 62, "magnetic_order": "none"}, "notes_on_the_results": {"notes": ["Within 1.5 eV of the Fermi level the density of states, per eV and atom and averaged over about 0.1 eV, is highest (1.31) at +1.35 eV. Within 1.5 eV of the Fermi level it is lowest (0.35) at +0.75 eV.", "The remaining notes are on the crystal's structure and ground state.", "Started from a learned potential's guess instead, DFT relaxes the crystal into another form, with space group Amm2 and 20.40 Å³ per atom, which is 7 meV per atom lower, and which the energy above the hull doesn't count."]}, "run_times": {"this_property": ["Our DFT code, r²SCAN single point with density of states (8 atoms, 405 k-points, 2,601-point k-mesh for the density of states): 57 s on 16 vCPUs (Intel Xeon)."]}}